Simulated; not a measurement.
{"material": "W(110) on Ta-ended TaN(10−12) (tungsten carbide structure)", "family": "metal films on conducting carbides and nitrides", "design": {"metal": "W(110)", "substrate": "theta-TaN(10-12):Ta"}, "interface": "W(110) on Ta-ended TaN(10−12) (tungsten carbide structure)", "metal_structure": "bcc", "model": "A clean film on a clean face, at 0 K. It is strained to a common cell with at least six of its atoms to a layer, and never to a smaller one or a multiple of that, even where the two lattices match, so it usually meets the face at many different sites. The work of adhesion is the work to part them, or twice the metal's surface energy if that is less. The contact angle follows from it by the Young–Dupré equation.", "method": "r²SCAN+rVV10 with PAW at 450 eV, in the DFT code. The learned potential PET-MAD searched for the face's reconstruction and the film's placing, and DFT relaxed the lowest that it found, with the ceramic's lower half held and the film's outer layers rigid. There is no dipole correction. Each material's crystal and surface energy, and an insulator's band edges, were calculated once beforehand, and aren't among this design's timed runs.", "check_against_measurements": {"summary": "The work of adhesion was compared with published wetting, mostly read at second hand (Samsonov 1980, Xiao 1996, Nicholas 1998, Frage 2002, and others). Nearly all is of liquid drops, whose works were divided by 0.78, the median ratio of the liquids' measured tensions to the calculated surface energies. Only six pairs on these crystals were scored, too few for a verdict. Changes between Ag, Cu, Co and Ni on TiN were 0.89 J/m² off, against 1.68 for predicting none. The one change of substrate was 2.7 J/m² off, against a single doubtful angle for Co on ZrN, so the least change is supported only for a change of metal. On TiN and TiC, Ag, Cu, Co and Sn came out 0.5 to 1.2 J/m² too high. Pairs that reacted in the laboratory or were disputed were left out, though some are allowed here, such as Co on TiC. The angle was not scored, and the height is unchecked. Those six are all on the rock salt structure. Two that were found later, Cu on Mo₂C and Ag on Ti₂SnC, were missed by 0.1 and 0.2 J/m². The second was calculated to wet fully, so its value is just twice silver's surface energy. The other structures are unchecked, as are films of Sb, Bi and compounds.", "properties": {"work of adhesion": {"bar": "missed, with an error in a change of 1.30 J/m² where at most 0.45 was allowed, on 4 independent changes where 8 were needed", "least_change_taken_as_resolved": "1.5 J/m²"}}}, "warnings": ["This face's ending names its highest atoms, or an ionic crystal's highest cation, which needn't make up its whole outer plane."], "work_of_adhesion_J_per_m2": 4.82, "work_to_part_J_per_m2": 4.82, "work_to_part_before_sides_relax_J_per_m2": 5.55, "work_to_part_by_PET_MAD_J_per_m2": 4.63, "contact_angle_degrees": 77, "metal_surface_energy_J_per_m2": 3.91, "ceramic_surface_energy_mean_of_both_faces_J_per_m2": 3.75, "first_layer_above_highest_ceramic_atom_angstrom": 2.1, "first_layer_to_nearest_ceramic_atom": {"W–N": {"least_angstrom": 3.18, "mean_angstrom": 3.61}, "W–Ta": {"least_angstrom": 2.61, "mean_angstrom": 2.85}}, "in_the_top_angstrom_of_a_cell_of_the_bare_face": "1 Ta and 1 N", "area_angstrom2": 85.5, "film_principal_strains": [0.0176, -0.0094], "angle_as_laid_between_film_shortest_in_plane_bond_and_face_shortest_repeat_degrees": 44.9, "k_mesh": [3, 3, 1], "crystals": ["TaN is indexed in P-6m2, with a = 2.930 Å, c = 2.880 Å, as DFT relaxed it. It started from the Crystallography Open Database's entry 1538016, which PET-MAD relaxed first."], "structure_relaxed_by_PET_MAD": {"cell_angstrom": [[-7.844, -2.618, 0.0], [1.27, -10.473, 0.0], [0.0, 0.0, 28.059]], "elements": ["N", "N", "N", "N", "N", "Ta", "Ta", "Ta", "Ta", "Ta", "N", "N", "N", "N", "N", "Ta", "Ta", "Ta", "Ta", "Ta", "N", "N", "N", "N", "N", "Ta", "Ta", "Ta", "Ta", "Ta", "N", "N", "N", "N", "N", "Ta", "Ta", "Ta", "Ta", "Ta", "N", "N", "N", "N", "N", "Ta", "Ta", "Ta", "Ta", "Ta", "N", "N", "N", "N", "N", "Ta", "Ta", "Ta", "Ta", "Ta", "N", "N", "N", "N", "N", "Ta", "Ta", "Ta", "Ta", "Ta", "W", "W", "W", "W", "W", "W", "W", "W", "W", "W", "W", "W", "W", "W", "W", "W", "W", "W", "W", "W", "W", "W", "W", "W", "W", "W", "W", "W", "W", "W", "W", "W", "W", "W", "W", "W", "W", "W", "W", "W", "W", "W", "W", "W", "W", "W", "W", "W"], "positions_angstrom": [[-2.462, -3.681, 5.5], [-1.148, -1.063, 5.5], [-6.406, -11.536, 5.5], [-5.092, -8.918, 5.5], [-3.777, -6.3, 5.5], [-6.61, -9.795, 6.269], [-5.296, -7.176, 6.269], [-3.981, -4.558, 6.269], [-2.666, -1.94, 6.269], [-0.081, -9.795, 6.269], [-7.166, -6.237, 6.782], [-5.852, -3.619, 6.782], [-3.266, -11.474, 6.782], [-1.952, -8.855, 6.782], [-0.637, -6.237, 6.782], [-1.241, -4.294, 7.394], [0.074, -1.676, 7.394], [-5.185, -12.149, 7.394], [-3.871, -9.531, 7.394], [-2.556, -6.913, 7.394], [-5.872, -8.526, 8.01], [-4.557, -5.908, 8.01], [-3.243, -3.289, 8.01], [-1.928, -0.671, 8.01], [0.657, -8.526, 8.01], [0.033, -6.573, 8.775], [-6.497, -6.573, 8.775], [-5.182, -3.955, 8.775], [-3.867, -1.337, 8.775], [-1.282, -9.192, 8.775], [-0.591, -2.982, 9.154], [-7.12, -2.982, 9.154], [-4.535, -10.837, 9.154], [-3.22, -8.218, 9.154], [-1.906, -5.6, 9.154], [-5.177, -8.873, 10.042], [-3.864, -6.257, 10.04], [-2.552, -3.639, 10.038], [-1.236, -1.018, 10.038], [-6.492, -11.489, 10.042], [-7.09, -7.911, 10.471], [-5.78, -5.303, 10.469], [-4.466, -2.683, 10.451], [-1.876, -10.528, 10.449], [-0.558, -7.905, 10.46], [-1.209, -5.94, 11.226], [0.101, -3.339, 11.234], [-6.427, -3.351, 11.205], [-3.837, -11.189, 11.191], [-2.518, -8.557, 11.202], [-4.49, -7.587, 11.743], [-3.193, -4.963, 11.729], [-1.881, -2.326, 11.718], [0.714, -10.183, 11.743], [-5.798, -10.201, 11.75], [-6.453, -8.243, 12.7], [-5.149, -5.63, 12.705], [-3.853, -2.984, 12.701], [-1.264, -10.818, 12.689], [0.066, -8.206, 12.702], [-0.528, -4.648, 12.753], [-7.064, -4.679, 12.735], [-5.75, -2.058, 12.659], [-3.154, -9.884, 12.663], [-1.832, -7.258, 12.712], [-2.315, -5.419, 13.749], [-1.048, -2.781, 13.726], [-7.46, -2.86, 13.711], [-4.749, -10.779, 13.756], [-3.506, -8.112, 13.762], [-4.904, -12.738, 15.982], [-7.637, -13.751, 15.901], [-5.88, -15.79, 15.899], [-4.365, -18.027, 15.665], [-10.192, -14.553, 15.737], [-8.625, -16.776, 15.966], [-6.895, -18.889, 15.835], [-5.396, -21.12, 15.728], [-11.197, -17.573, 15.697], [-9.562, -19.787, 16.002], [-7.923, -21.997, 15.808], [-10.51, -22.799, 16.034], [-4.467, -11.264, 18.125], [-7.083, -12.146, 18.091], [-5.442, -14.329, 18.101], [-3.832, -16.504, 18.075], [-9.672, -13.014, 18.089], [-8.076, -15.201, 18.105], [-6.416, -17.381, 18.066], [-4.824, -19.558, 18.076], [-10.682, -16.066, 18.091], [-9.066, -18.248, 18.114], [-7.398, -20.432, 18.061], [-10.049, -21.295, 18.125], [-4.954, -12.795, 20.323], [-7.568, -13.668, 20.323], [-5.943, -15.85, 20.323], [-4.318, -18.032, 20.323], [-10.183, -14.541, 20.323], [-8.558, -16.723, 20.323], [-6.933, -18.905, 20.323], [-5.308, -21.086, 20.323], [-11.173, -17.595, 20.323], [-9.548, -19.777, 20.323], [-7.923, -21.959, 20.323], [-10.538, -22.832, 20.323], [-4.459, -11.268, 22.559], [-7.074, -12.141, 22.559], [-5.448, -14.322, 22.559], [-3.824, -16.504, 22.559], [-9.688, -13.013, 22.559], [-8.063, -15.195, 22.559], [-6.438, -17.377, 22.559], [-4.813, -19.559, 22.559], [-10.678, -16.068, 22.559], [-9.053, -18.25, 22.559], [-7.428, -20.432, 22.559], [-10.043, -21.305, 22.559]]}, "structure_relaxed_by_DFT": {"cell_angstrom": [[-7.844, -2.618, 0.0], [1.27, -10.473, 0.0], [0.0, 0.0, 28.059]], "elements": ["N", "N", "N", "N", "N", "Ta", "Ta", "Ta", "Ta", "Ta", "N", "N", "N", "N", "N", "Ta", "Ta", "Ta", "Ta", "Ta", "N", "N", "N", "N", "N", "Ta", "Ta", "Ta", "Ta", "Ta", "N", "N", "N", "N", "N", "Ta", "Ta", "Ta", "Ta", "Ta", "N", "N", "N", "N", "N", "Ta", "Ta", "Ta", "Ta", "Ta", "N", "N", "N", "N", "N", "Ta", "Ta", "Ta", "Ta", "Ta", "N", "N", "N", "N", "N", "Ta", "Ta", "Ta", "Ta", "Ta", "W", "W", "W", "W", "W", "W", "W", "W", "W", "W", "W", "W", "W", "W", "W", "W", "W", "W", "W", "W", "W", "W", "W", "W", "W", "W", "W", "W", "W", "W", "W", "W", "W", "W", "W", "W", "W", "W", "W", "W", "W", "W", "W", "W", "W", "W", "W", "W"], "positions_angstrom": [[-2.462, -3.681, 5.5], [-1.148, -1.063, 5.5], [-6.406, -11.536, 5.5], [-5.092, -8.918, 5.5], [-3.777, -6.3, 5.5], [-6.61, -9.795, 6.269], [-5.296, -7.176, 6.269], [-3.981, -4.558, 6.269], [-2.666, -1.94, 6.269], [-0.081, -9.795, 6.269], [-7.166, -6.237, 6.782], [-5.852, -3.619, 6.782], [-3.266, -11.474, 6.782], [-1.952, -8.855, 6.782], [-0.637, -6.237, 6.782], [-1.241, -4.294, 7.394], [0.074, -1.676, 7.394], [-5.185, -12.149, 7.394], [-3.871, -9.531, 7.394], [-2.556, -6.913, 7.394], [-5.872, -8.526, 8.01], [-4.557, -5.908, 8.01], [-3.243, -3.289, 8.01], [-1.928, -0.671, 8.01], [0.657, -8.526, 8.01], [0.033, -6.573, 8.775], [-6.497, -6.573, 8.775], [-5.182, -3.955, 8.775], [-3.867, -1.337, 8.775], [-1.282, -9.192, 8.775], [-0.591, -2.982, 9.154], [-7.12, -2.982, 9.154], [-4.535, -10.837, 9.154], [-3.22, -8.218, 9.154], [-1.906, -5.6, 9.154], [-5.176, -8.877, 10.024], [-3.86, -6.257, 10.028], [-2.546, -3.636, 10.03], [-1.232, -1.018, 10.028], [-6.491, -11.493, 10.026], [-7.092, -7.913, 10.453], [-5.776, -5.303, 10.457], [-4.459, -2.687, 10.446], [-1.873, -10.533, 10.44], [-0.56, -7.908, 10.444], [-1.203, -5.957, 11.211], [0.114, -3.351, 11.225], [-6.414, -3.348, 11.202], [-3.828, -11.193, 11.183], [-2.515, -8.569, 11.188], [-4.476, -7.601, 11.725], [-3.175, -4.967, 11.726], [-1.869, -2.334, 11.722], [0.725, -10.19, 11.731], [-5.787, -10.207, 11.721], [-6.436, -8.246, 12.669], [-5.125, -5.644, 12.695], [-3.834, -2.999, 12.705], [-1.253, -10.835, 12.687], [0.072, -8.224, 12.678], [-0.516, -4.674, 12.752], [-7.038, -4.671, 12.739], [-5.71, -2.052, 12.682], [-3.131, -9.914, 12.676], [-1.824, -7.291, 12.711], [-2.306, -5.493, 13.719], [-1.013, -2.828, 13.706], [-7.444, -2.843, 13.692], [-4.829, -10.724, 13.713], [-3.54, -8.137, 13.719], [-4.901, -12.732, 15.947], [-7.658, -13.736, 15.853], [-5.887, -15.793, 15.846], [-4.352, -18.046, 15.667], [-10.181, -14.557, 15.712], [-8.646, -16.777, 15.926], [-6.913, -18.857, 15.778], [-5.402, -21.125, 15.718], [-11.204, -17.572, 15.697], [-9.585, -19.793, 15.979], [-7.914, -21.988, 15.741], [-10.493, -22.813, 16.002], [-4.472, -11.27, 18.079], [-7.087, -12.141, 18.044], [-5.456, -14.334, 18.051], [-3.848, -16.501, 18.039], [-9.681, -13.016, 18.053], [-8.079, -15.193, 18.057], [-6.434, -17.385, 18.021], [-4.83, -19.561, 18.028], [-10.691, -16.067, 18.056], [-9.068, -18.241, 18.071], [-7.415, -20.43, 18.024], [-10.054, -21.295, 18.081], [-4.962, -12.796, 20.278], [-7.577, -13.669, 20.278], [-5.952, -15.851, 20.278], [-4.327, -18.033, 20.278], [-10.191, -14.542, 20.278], [-8.566, -16.724, 20.278], [-6.942, -18.906, 20.278], [-5.317, -21.088, 20.278], [-11.181, -17.596, 20.278], [-9.556, -19.778, 20.278], [-7.931, -21.96, 20.278], [-10.546, -22.833, 20.278], [-4.467, -11.269, 22.513], [-7.082, -12.142, 22.513], [-5.457, -14.324, 22.513], [-3.832, -16.505, 22.513], [-9.696, -13.014, 22.513], [-8.072, -15.196, 22.513], [-6.447, -17.378, 22.513], [-4.822, -19.56, 22.513], [-10.686, -16.069, 22.513], [-9.061, -18.251, 22.513], [-7.436, -20.433, 22.513], [-10.051, -21.306, 22.513]]}, "run_times": ["search of a film's placings with PET-MAD (118 atoms): 75 s on 16 vCPUs (AMD EPYC).", "r²SCAN+rVV10 relaxation of a slab, 5 runs (48 to 118 atoms): 20 to 396 s each on 16 vCPUs (AMD EPYC)."]}